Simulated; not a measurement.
{"formula": "Ho2Ni3B6", "space_group": "Cmmm", "property": "magnetic moments under pressure", "method": {"name": "r²SCAN, from cells of slightly less and more volume with the shape and atoms relaxed, at 0 K", "program": "our DFT code", "known_error": "In our tests of r²SCAN on three strongly magnetic metals, the net moment's fall with pressure was within 12% of the measured one in two of them, but three times too small in YFe₂, and in 29 crystals whose d ln m/d ln V was 1 or more, another meta-GGA found no magnetic order in half, and typically differed by a factor of two in the rest; none of those tests used our PAW files with 4f in the core."}, "notes": ["The remaining notes are on the crystal's structure and ground state.", "Ho is calculated as trivalent, with its 4f electrons held in the core, so their moment and levels are left out. Its PAW file is pslibrary's, regenerated with an added f projector that was set by agreement with VASP."], "caution": "The crystal's structure or ground state is in some doubt; see the notes after the results.", "structure": {"cell": {"a": 7.673, "b": 8.605, "c": 3.444}, "sites": [["Ho", "4i", 0, 0.2248, 0], ["Ni", "2c", 0.5, 0, 0.5], ["Ni", "4g", 0.2735, 0, 0], ["B", "4h", 0.113, 0, 0.5], ["B", "8q", 0.2341, 0.3507, 0.5]], "relaxed_in": "r²SCAN", "starting_structure": "a calculated one from the Materials Project"}, "values": {"log_moment_slope_with_log_volume": 5.03, "hydrostatic_bulk_modulus_GPa": 199}, "ground_state": {"method": "r²SCAN", "program": "our DFT code", "energy_above_hull_meV_per_atom": 0, "magnetic_order_without_4f_moments": "ferromagnetic"}, "notes_on_the_results": {"notes": ["With 2% less and more volume (steps of 0.02 in ln V), and the shape and atoms relaxed, in the same magnetic order, the pressure changes by +4.15 and −3.83 GPa, which is a bulk modulus of 199 GPa. Each 1% of volume changes a by 0.34%, b by 0.29% and c by 0.37%.", "The integral of the spin density's size, which is 0.06 μB per atom, changes by −11.39% when squeezed and by +8.74% when stretched, so d ln m/d ln V is 5.03. The net moment changes by −0.057 and +0.042 μB per formula unit.", "The remaining notes are on the crystal's structure and ground state.", "DFT often gives a metal weak moments, outside its 4f shells, that the real one lacks, so this one's may not be real. In the real crystal, ordered 4f spins can induce such weak moments, and set their order."]}, "run_times": {"this_property": ["Our DFT code, r²SCAN relaxation in a fixed cell, 6 runs (11 atoms, 784 k-points, spin-polarised): from 17 s (3 steps) to 39 s (4 steps) on 16 vCPUs (AMD EPYC), summing to 2.8 min."]}}